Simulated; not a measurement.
{"formula": "CsUF6", "space_group": "R-3", "property": "infrared spectrum", "method": {"name": "r²SCAN+U (U = 1 eV on uranium), from the harmonic vibrations at Γ and the Born charges, with those charges from Berry phases, and with the electronic permittivity in HSE06", "program": "dft", "known_error": "In our tests of r²SCAN on 200 measured infrared and Raman lines of 41 crystals, half of the frequencies were within 1.6% and nine in ten within 7%, soft ones worst, but no intensity was compared with a measurement; none of those tests was on a magnet."}, "notes": ["In our tests HSE06's electronic permittivity was 5% below the measured one in MnO, and 7 to 25% below PBEsol+U's in four oxides.", "By symmetry, the optical modes are 3Ag + 3Eg, seen in Raman spectra alone; and 4Au + 4Eu, seen in infrared spectra alone.", "Only a few kinds of bond are examined in naming a mode's motion, so it may also stretch others.", "The lines are at their harmonic, transverse frequencies. Stability away from Γ wasn't calculated. Intensities are areas, averaged over directions and for a mole of the formula as it's written. A relative one has the largest as 100, and is null where symmetry forbids the line. Brackets give the direction of the field that is absorbed. Only the main shares of the kinetic energy are given.", "The values leave out spin–orbit coupling.", "The remaining notes are on the crystal's structure and ground state.", "The ground state's moments on uranium are the spins alone, without the orbital moments that spin–orbit coupling brings. The real moments on uranium, and their order, may be quite different, or they may vanish.", "In our tests on UO₂, CeO₂ and CeF₃, the gap in r²SCAN+U was about 1 to 3 eV too narrow (against the measured gaps in Chen and Kaltsoyannis, J. Phys. Chem. C 126, 11426, 2022; Lukens et al., Chemical Science, 2023; and Itoh et al., Journal of Luminescence, 2009).", "With spin–orbit coupling a gap in r²SCAN+U is usually too narrow, so it needn't be nearer the real one than the gap without.", "r²SCAN+U can choose the wrong magnetic order, or give one to a crystal that really has none."], "caution": "The crystal's structure or ground state is in some doubt; see the notes after the results.", "structure": {"cell": {"a": 8.018, "c": 8.304}, "sites": [["Cs", "3a", 0, 0, 0], ["U", "3b", 0, 0, 0.5], ["F", "18f", 0.0462, 0.2268, 0.6506]], "relaxed_in": "r²SCAN+U (U = 1 eV on uranium)", "starting_structure": "a measured one from the Crystallography Open Database"}, "values": {"infrared_active_lines": 8, "strongest_line_cm-1": 493, "its_intensity_km_per_mol": 931, "total_intensity_km_per_mol": 1679, "highest_polar_longitudinal_frequency_cm-1": 568, "lines": [{"frequency_cm-1": 62, "symmetry": "Au (∥ c)", "relative_intensity": 3, "raman_active": false, "kinetic_energy": "Cs 72%, U 16%"}, {"frequency_cm-1": 66, "symmetry": "Eu (⊥ c)", "relative_intensity": 4, "raman_active": false, "kinetic_energy": "Cs 72%, U 19%"}, {"frequency_cm-1": 85, "symmetry": "Eg", "relative_intensity": null, "raman_active": true, "kinetic_energy": "F 100%", "motion": "turns UF₆ groups"}, {"frequency_cm-1": 96, "symmetry": "Ag", "relative_intensity": null, "raman_active": true, "kinetic_energy": "F 100%", "motion": "turns UF₆ groups"}, {"frequency_cm-1": 139, "symmetry": "Eu (⊥ c)", "relative_intensity": 7, "raman_active": false, "kinetic_energy": "F 85%", "motion": "bends UF₆ groups"}, {"frequency_cm-1": 142, "symmetry": "Au (∥ c)", "relative_intensity": 0, "raman_active": false, "kinetic_energy": "F 99%", "motion": "bends UF₆ groups"}, {"frequency_cm-1": 157, "symmetry": "Eu (⊥ c)", "relative_intensity": 4, "raman_active": false, "kinetic_energy": "F 96%", "motion": "bends UF₆ groups"}, {"frequency_cm-1": 174, "symmetry": "Au (∥ c)", "relative_intensity": 6, "raman_active": false, "kinetic_energy": "F 80%, U 20%", "motion": "bends UF₆ groups"}, {"frequency_cm-1": 187, "symmetry": "Ag", "relative_intensity": null, "raman_active": true, "kinetic_energy": "F 100%", "motion": "bends UF₆ groups"}, {"frequency_cm-1": 210, "symmetry": "Eg", "relative_intensity": null, "raman_active": true, "kinetic_energy": "F 100%", "motion": "bends UF₆ groups"}, {"frequency_cm-1": 453, "symmetry": "Eg", "relative_intensity": null, "raman_active": true, "kinetic_energy": "F 100%", "motion": "stretches U–F antisymmetrically"}, {"frequency_cm-1": 493, "symmetry": "Au (∥ c)", "relative_intensity": 55, "raman_active": false, "kinetic_energy": "F 85%, U 15%", "motion": "stretches U–F antisymmetrically"}, {"frequency_cm-1": 493, "symmetry": "Eu (⊥ c)", "relative_intensity": 100, "raman_active": false, "kinetic_energy": "F 86%", "motion": "stretches U–F antisymmetrically"}, {"frequency_cm-1": 596, "symmetry": "Ag", "relative_intensity": null, "raman_active": true, "kinetic_energy": "F 100%", "motion": "stretches U–F symmetrically"}]}, "ground_state": {"method": "r²SCAN+U", "program": "dft", "energy_above_hull_meV_per_atom": 0, "magnetic_order": "ferromagnetic", "kind_of_order_is_decided_in_this_method": false}, "notes_on_the_results": {"notes": ["The Born charges, as means over directions and each element's atoms, are 1.38 for Cs, 4.73 for U and −1.02 for F. A line's dipole needn't follow from the mean Born charges, since their principal values run from −1.95 to −0.51 for F.", "The remaining notes are on the crystal's structure and ground state.", "The magnetic order is undecided, since the lowest states are too close to rank with confidence."]}, "run_times": {"this_property": ["r²SCAN+U finite-difference Γ-point phonons with their ground state (8 atoms, 81 k-points, spin-polarised): 2.2 min on 16 vCPUs (AMD EPYC).", "r²SCAN+U single point with Berry-phase polarisation, 9 runs (8 atoms, 5×5×5 k-mesh, spin-polarised): 31 s to 1.8 min each on 4 vCPUs (AMD EPYC), summing to 13 min.", "HSE06 single point (8 atoms, 3×3×3 k-mesh, spin-polarised): 32 s on 16 vCPUs (AMD EPYC).", "HSE06 DFPT permittivity and Born charges with their ground state (8 atoms, 3×3×3 k-mesh, spin-polarised): 4.2 min on 16 vCPUs (AMD EPYC).", "Together these used 2.7 vCPU-hours."]}}